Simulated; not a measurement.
{"formula": "AlSiP", "space_group": "R3m", "property": "phonon spectrum", "method": {"name": "harmonic phonons by finite displacements in r²SCAN", "program": "The DFT code for the forces and phonopy 4.13 for the interpolation, with our own scripts for the force constants and sums", "known_error": "In our tests of r²SCAN on insulators without moments, the highest optical frequency at Γ, without any longitudinal shift, was typically 1.3% from the measured one (91 crystals) and the entropy at 298 K 1.2% (62), with nine in ten within about 6 and 4%, but one soft polar mode was 30% too low."}, "notes": ["The force constants are from frozen waves at 8 distinct wavevectors, on a superlattice that is at least 15 Å across.", "The LO–TO splitting is from Born charges and ε∞ found by perturbation theory with r²SCAN.", "The optical frequencies at Γ are without the shift of the longitudinal modes.", "The sums over the modes are given whether or not the crystal survives to each temperature, and leave out anharmonicity and thermal expansion.", "An instability between the calculated wavevectors could be missed, as could a weak one to a uniform strain.", "The Debye temperature is that of a Debye spectrum with the same mean frequency, and can lie far from the usual one, which rests on the sound waves.", "The dispersion's lines are in the reciprocal axes of the conventional cell, and run from Γ up to the wave that doubles the primitive cell. A point with * is interpolated, which is least sure for the lowest branches, and can make a real mode imaginary. At ζ = 0 the longitudinal modes have their shift for that direction.", "Wavevectors q are in the reciprocal axes of the conventional cell.", "The remaining notes are on the crystal's structure and ground state.", "The gap in r²SCAN is typically 20 to 30% too narrow, by our tests."], "values": {"has_imaginary_modes": false, "highest_frequency_cm-1": 504, "optical_frequencies_at_gamma_cm-1": [98, 98, 107, 107, 274, 296, 418, 418, 437, 437, 441, 450, 476, 500, 500], "highest_longitudinal_frequency_at_gamma_cm-1": 504, "frequencies_at_zone_boundary_cm-1": {"q = (0, 0, 3/2)": [64, 64, 73, 73, 110, 110, 149, 163, 361, 405, 419, 419, 436, 436, 483, 496, 499, 499], "q = (1/2, 0, 1/2)": [111, 140, 145, 150, 169, 187, 318, 326, 364, 394, 404, 406, 412, 423, 435, 439, 467, 468], "q = (0, 1/2, 1)": [128, 131, 132, 150, 172, 193, 304, 348, 355, 396, 401, 407, 410, 422, 433, 445, 466, 467]}, "dispersion_cm-1": {"(ζ, 0, 0)": {"ζ = 0": [0, 0, 0, 98, 98, 107, 107, 274, 296, 418, 421, 437, 441, 450, 461, 476, 500, 504], "ζ = 3/8*": [109, 142, 142, 151, 173, 184, 265, 322, 339, 396, 403, 406, 423, 433, 442, 445, 468, 473], "ζ = 3/4": [100, 107, 127, 143, 144, 201, 222, 251, 315, 387, 410, 426, 429, 436, 458, 467, 476, 486], "ζ = 9/8*": [75, 84, 98, 121, 124, 135, 151, 205, 333, 405, 416, 429, 433, 441, 470, 478, 492, 500], "ζ = 3/2": [128, 131, 132, 150, 172, 193, 304, 348, 355, 396, 401, 407, 410, 422, 433, 445, 466, 467]}, "(ζ, ζ, 0)": {"ζ = 0": [0, 0, 0, 98, 98, 107, 107, 274, 296, 418, 421, 437, 441, 450, 461, 476, 500, 504], "ζ = 1/6*": [115, 130, 157, 166, 176, 184, 209, 282, 293, 404, 410, 413, 431, 437, 448, 450, 474, 479], "ζ = 1/4": [156, 161, 171, 178, 192, 207, 265, 318, 328, 384, 386, 404, 421, 429, 429, 442, 458, 471], "ζ = 1/3*": [143, 166, 182, 194, 207, 223, 305, 319, 340, 368, 371, 377, 420, 423, 428, 445, 452, 471], "ζ = 1/2": [128, 131, 132, 150, 172, 193, 304, 348, 355, 396, 401, 407, 410, 422, 433, 445, 466, 467]}, "(0, 0, ζ)": {"ζ = 0": [0, 0, 0, 98, 98, 107, 107, 274, 298, 418, 418, 437, 437, 441, 460, 500, 500, 503], "ζ = 3/8*": [19, 19, 40, 96, 96, 107, 107, 255, 314, 419, 419, 435, 437, 437, 465, 500, 500, 502], "ζ = 3/4*": [37, 37, 80, 90, 90, 109, 109, 225, 336, 419, 419, 423, 437, 437, 473, 499, 499, 500], "ζ = 9/8*": [53, 53, 81, 81, 109, 109, 118, 192, 354, 411, 419, 419, 436, 436, 480, 498, 499, 499], "ζ = 3/2": [64, 64, 73, 73, 110, 110, 149, 163, 361, 405, 419, 419, 436, 436, 483, 496, 499, 499]}}, "density_of_states": {"bin_width_cm-1": 40, "percent_of_modes": [0, 1, 5, 15, 11, 4, 3, 6, 6, 7, 23, 17, 3]}, "mean_frequency_cm-1": 315, "mean_frequency_by_element_cm-1": {"Al": 308, "Si": 331, "P": 307}, "debye_temperature_of_the_mean_frequency_K": 605, "widest_gap_cm-1": 0, "zero_point_energy_meV_per_atom": 58.7, "vibrational_free_energy_meV_per_atom": {"50 K": 59, "100 K": 57, "200 K": 49, "298 K": 32, "600 K": -57, "1000 K": -232}, "vibrational_entropy_J_per_K_mol_atoms": {"50 K": 0.9, "100 K": 4.2, "200 K": 12.6, "298 K": 19.9, "600 K": 35.5, "1000 K": 47.8}, "isochoric_heat_capacity_J_per_K_mol_atoms": {"50 K": 2.5, "100 K": 7.9, "200 K": 16.3, "298 K": 20.2, "600 K": 23.6, "1000 K": 24.4}, "isochoric_specific_heat_at_298_K_J_per_g_K": 0.706, "mean_on_site_force_constant_N_per_m": {"Al": 177, "Si": 213, "P": 203}, "rms_displacement_along_one_axis_at_298_K_Å": {"Al": 0.084, "Si": 0.079, "P": 0.079}, "rms_displacement_along_one_axis_at_0_K_Å": {"Al": 0.051, "Si": 0.049, "P": 0.048}, "rms_displacement_by_axis_at_298_K_Å": {"Al": {"c": 0.082, "perpendicular to c": 0.085}, "Si": {"c": 0.078, "perpendicular to c": 0.079}, "P": {"c": 0.078, "perpendicular to c": 0.08}}}, "structure": {"cell": {"a": 3.856, "c": 28.693}, "sites": [["Al", "3a", 0, 0, 0], ["Al", "3a", 0, 0, 0.4445], ["Si", "3a", 0, 0, 0.2194], ["Si", "3a", 0, 0, 0.9133], ["P", "3a", 0, 0, 0.1397], ["P", "3a", 0, 0, 0.3623]], "relaxed_in": "r²SCAN", "starting_structure": "a calculated one from the Alexandria database"}, "ground_state": {"method": "r²SCAN", "program": "dft", "energy_above_hull_meV_per_atom": 61, "magnetic_order": "none"}, "notes_on_the_results": {"notes": ["The zone's boundary is listed only where a wave doubles the cell. The softest mode there has 50% of its kinetic energy on Si, 28% on P and 22% on Al, and moves the atoms mostly perpendicular to c.", "The spectrum has no gap wider than 6 cm⁻¹."]}, "run_times": {"this_property": ["r²SCAN single point, 13 runs (6 atoms, 256 k-points): 10 to 17 s each on 4 vCPUs (AMD EPYC), summing to 3.2 min.", "r²SCAN single point, 72 runs: from 6 s (12 atoms, 128 k-points) to 22 s (24 atoms, 64 k-points) on 16 vCPUs, summing to 15 min.", "r²SCAN DFPT permittivity and Born charges with their ground state (6 atoms, 121 k-points, further k-points of its own for the field's response): 41 s on 4 vCPUs (AMD EPYC).", "phonopy, phonon spectrum and thermal properties from given force constants (6 atoms): 3 s on 4 vCPUs (Intel Xeon).", "phonopy, phonon density of states from given force constants (6 atoms): 2 s on 4 vCPUs (Intel Xeon).", "phonopy, phonon dispersion from given force constants (6 atoms): 2 s on 4 vCPUs (Intel Xeon).", "Together these used 4.3 vCPU-hours."]}}